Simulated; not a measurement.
{"about": "The threshold displacement energy is the least kinetic energy that one atom of a crystal has to be given for a defect to be left behind. It decides which ions and electrons damage the crystal in plasma etching, ion implantation and electron microscopy, and it depends strongly on the direction of the kick.", "case": "P, bonded to 4 Ga, in GaP (zinc blende structure), kicked in one direction (random direction 5, along [0.75 0.4 1], 54° from pointing at a bonded neighbour)", "series": ["Displacing P, bonded to 4 Ga, in GaP (zinc blende structure), as the kick's direction (indexed in cubic axes) changes", "Displacing an atom X, bonded to 4 A, in crystals AX of the zinc blende structure, with the kick's direction fixed (random direction 5, along [0.75 0.4 1], 54° from pointing at a bonded neighbour), as the crystal changes"], "method": "Born–Oppenheimer molecular dynamics in r²SCAN, in VASP (plane waves to 300 eV, the PAW files Ga, P, one mean-value k-point, no spin, and Gaussian smearing of 0.1 eV), in a cell of 144 atoms at the lattice constants of r²SCAN. One atom of the relaxed crystal is given the kick, and our own velocity Verlet integrator moves the atoms on VASP's forces. Friction on the half of the atoms that lie farthest from the kick stands in for the rest of the crystal. A trajectory ends once every atom is back on a site of its own element, though not necessarily its first one, or once the damage has stopped changing. What is left is then relaxed, and counts as damage if an atom is still out of place and the cell lies over 0.5 eV above the perfect one. The kick is raised in strides of 20%, or more while no atom gets far, and the first stride that leaves damage is halved. Where an atom first went over 1.8 bonds and came back, at under two thirds of the threshold, the kicks 9.5% on either side are tried too.", "limits": "The nuclei are classical and start at rest, with no thermal or zero-point motion, which would blur the threshold. The electrons stay in their lowest state without spin, so excited states and doping play no part. The cell as a whole is neutral, though a vacancy and an interstitial in it can take opposite charges. Damage counts as lasting if it's still there at the end, however small the barrier to its healing, so much of it may not survive at room temperature. A stronger kick doesn't always leave more damage, and a narrow window of damage can be missed between the kicks that were tried, or below them.", "tests_of_the_method": "The cell's size, the friction and the rules for ending a trajectory were tested without DFT, on 180 thresholds in eight classical models of Si, diamond, SiC, GaN, CdTe, quartz and MgO, against longer runs in cells of about 4,000 atoms with no friction, and with the damage relaxed in both. Of the thresholds for any damage, 60% were the same and 86% within 20%, but 8% differed by over a factor of 1.5, and those for a vacancy and an interstitial did about as well. In the same models a search in steps of 9.5% found a lower window of damage in a tenth of the cases, a median 30% lower. The PAW files' errors at short range are from two free atoms' energy in r²SCAN, in VASP at 400 eV, less that with all electrons, in PySCF. Of 24 relaxed vacancy–interstitial pairs that were drawn at random (in Al2O3, AlN, GaAs, Ge, MgO, Si3N4, SiC, SiGe, SiO2), and run for 0.5 ps at about 250 K, 24 lasted. ", "lab_check": "In tetrahedral semiconductors this method passed its check against measurements. It sets r²SCAN's least threshold for a vacancy and an interstitial, over 10 to 16 directions, against one study's least threshold for each atom, as measured by irradiation with electrons: Si in Si, 10.4 against 12.9 eV (−19%, Loferski and Rappaport, Phys. Rev. 111, 432 (1958)); Ge in Ge, 9.52 against 14.5 eV (−34%, Loferski and Rappaport, Phys. Rev. 111, 432 (1958)); C in diamond, 31.1 against 35 eV (−11%, Phys. Rev. B 14, 3690 (1976)); C in SiC (3C), 18 against 21 eV (−14%, Limoge, C. R. Physique 9, 370 (2008)); As in GaAs, 10.4 against 10 eV (+4%, Barry et al., IEEE Trans. Nucl. Sci. 37, 1726 (1990)); P in InP, 10.4 against 8 eV (+30%, Massarani and Bourgoin, Phys. Rev. B 34, 2470 (1986)); Ga in GaN, 23.7 against 19 eV (+25%, IEEE Trans. Nucl. Sci. (2002)). The median error is 19%, against a pass mark of 25%. Of the 13 pairs whose measured values differ by a factor of 1.5 or more, 11 are in the right order, against a mark of 80%, and the error in their log ratios is 32% of those ratios' size, against a mark of 50%. Our rule for an empty site was changed after InP's first results had been seen. That is 7 of the 14 atoms that were planned, and the rest were left out for their cost and their little use in chips. Indium in InP wasn't among them, as its two measurements disagree (3 to 4 eV, and 6.7), but our 10.4 eV is at least 55% over both, and with 6.7 the pairs' order would just miss its mark. Our damage may be among any element and has to last only a picosecond or less, whereas a measurement is put down to one element, and sees only defects that last far longer.", "crystal_in_r²SCAN": {"name": "GaP (zinc blende structure)", "axes_in_which_directions_are_indexed_Å": {"a": [5.467, 0.0, 0.0], "b": [0.0, 5.467, 0.0], "c": [0.0, 0.0, 5.467]}, "volume_per_atom_Å³": 20.42, "masses_Da": {"Ga": 69.72, "P": 30.97}, "shortest_distance_between_the_supercell's_images_Å": 15.9, "the_struck_atom's_bonds_Å": {"Ga": [2.37, 2.37, 2.37, 2.37]}, "the_struck_atom's_Bader_charge": -0.8, "mean_Bader_charges": {"Ga": 0.8, "P": -0.8}}, "direction": {"name": "random direction 5, along [0.75 0.4 1], 54° from pointing at a bonded neighbour", "unit_vector": [0.57, 0.306, 0.762], "atoms_near_its_line": [{"element": "Ga", "ahead_Å": 0.16, "aside_Å": 2.36}, {"element": "Ga", "ahead_Å": 0.68, "aside_Å": 2.27}, {"element": "Ga", "ahead_Å": 1.4, "aside_Å": 1.91}, {"element": "P", "ahead_Å": 3.64, "aside_Å": 1.3}, {"element": "Ga", "ahead_Å": 4.32, "aside_Å": 1.36}]}, "threshold_displacement_energy_in_r²SCAN": {"for_any_lasting_damage": {"eV": 13.7, "between_eV": [13.1, 14.3]}, "for_a_vacancy_and_an_interstitial": {"eV": 18.0, "between_eV": [17.2, 18.8]}, "about": "Each is the middle of the two kicks that it lies between. The second needs an empty site: one that is left over when as many sites as possible are each given an atom of their own, within 0.8 of their shortest bond, or 0.65 for an atom of another element that has a nearer site. The second is usually sought up to three times the first, or 153 eV. The first also counts switched bonds and swapped atoms, if they cost over 0.5 eV. Either counts damage among any of the crystal's elements, and not only the struck one."}, "kicks_tried_in_r²SCAN": [{"kick_eV": 6.91, "outcome": "no damage: the crystal healed", "farthest_move_of_the_struck_atom_Å": 2.0, "most_kinetic_energy_of_another_atom_eV": 1.3, "fs": 148, "steps": 50, "drift_in_energy_as_percent_of_the_kick": 0.1}, {"kick_eV": 8.29, "outcome": "no damage: the crystal healed", "farthest_move_of_the_struck_atom_Å": 2.23, "most_kinetic_energy_of_another_atom_eV": 1.1, "fs": 230, "steps": 78, "drift_in_energy_as_percent_of_the_kick": 0.6}, {"kick_eV": 9.95, "outcome": "no damage: the crystal healed", "farthest_move_of_the_struck_atom_Å": 2.55, "most_kinetic_energy_of_another_atom_eV": 1.6, "fs": 170, "steps": 61, "drift_in_energy_as_percent_of_the_kick": 0.0}, {"kick_eV": 11.9, "outcome": "no damage: the crystal healed", "farthest_move_of_the_struck_atom_Å": 3.6, "most_kinetic_energy_of_another_atom_eV": 1.0, "fs": 433, "steps": 103, "drift_in_energy_as_percent_of_the_kick": 0.3}, {"kick_eV": 13.1, "outcome": "no damage: the crystal healed", "farthest_move_of_the_struck_atom_Å": 4.07, "most_kinetic_energy_of_another_atom_eV": 2.1, "fs": 400, "steps": 106, "drift_in_energy_as_percent_of_the_kick": -1.2}, {"kick_eV": 14.3, "outcome": "damage with no empty site (atoms between sites or sharing one: 1 Ga and 1 P)", "farthest_move_of_the_struck_atom_Å": 4.54, "most_kinetic_energy_of_another_atom_eV": 1.2, "stored_energy_eV": 3.68, "fs": 835, "steps": 188, "drift_in_energy_as_percent_of_the_kick": 0.9}, {"kick_eV": 17.2, "outcome": "no damage: the crystal healed, after 2 P atoms had changed places", "farthest_move_of_the_struck_atom_Å": 5.78, "most_kinetic_energy_of_another_atom_eV": 1.8, "fs": 610, "steps": 159, "drift_in_energy_as_percent_of_the_kick": -2.4}, {"kick_eV": 18.8, "outcome": "damage (empty sites: 1 P; atoms between sites or sharing one: 1 Ga and 1 P)", "farthest_move_of_the_struck_atom_Å": 5.36, "most_kinetic_energy_of_another_atom_eV": 1.4, "stored_energy_eV": 7.13, "fs": 648, "steps": 159, "drift_in_energy_as_percent_of_the_kick": -2.0}, {"kick_eV": 20.6, "outcome": "damage (empty sites: 1 P; atoms between sites or sharing one: 2 P)", "farthest_move_of_the_struck_atom_Å": 6.79, "most_kinetic_energy_of_another_atom_eV": 1.9, "stored_energy_eV": 7.7, "fs": 1154, "steps": 258, "drift_in_energy_as_percent_of_the_kick": -2.9}], "course_of_the_weakest_damaging_kick_in_r²SCAN": {"kick_eV": 14.3, "columns": ["fs", "the struck atom's distance from its site, Å", "its kinetic energy, eV", "the cell's potential energy, eV"], "rows": [[3.59, 0.34, 13.7, 0.61], [6.04, 0.56, 12.83, 1.47], [8.59, 0.78, 11.83, 2.46], [12.6, 1.12, 10.51, 3.66], [18.29, 1.56, 9.35, 4.57], [26.01, 2.1, 7.06, 6.71], [40.03, 2.86, 3.25, 10.23], [59.93, 3.61, 1.87, 10.17], [89.48, 4.32, 0.59, 11.9], [130.52, 4.48, 1.12, 10.83], [196.71, 4.21, 0.28, 11.3], [290.14, 3.98, 0.3, 11.31], [434.44, 2.34, 0.23, 10.27], [653.79, 1.22, 0.38, 7.01]], "highest_potential_energy": {"eV": 12.18, "as_percent_of_the_kick": 85, "fs": 206.8, "the_struck_atom's_distance_from_its_site_Å": 4.16}, "most_kinetic_energy_of_another_atom": {"element": "Ga", "eV": 1.22, "fs": 494.7}, "closest_approaches_Å": {"Ga–Ga": 2.2, "Ga–P": 1.99, "P–P": 1.8}, "error_of_the_PAW_files_for_two_free_atoms_that_close_as_percent_of_the_kick": {"Ga–Ga": 0.0, "Ga–P": 0.4, "P–P": -0.5}}, "what_it_leaves_in_r²SCAN": {"kick_eV": 14.3, "the_struck_atom_ends": "between sites, 1.4 Å from its start", "empty_sites": [], "atoms_out_of_place": 2, "those_atoms": [{"atom": "the struck P (number 1)", "moved_Å": 1.38, "nearest_site": "P", "from_that_site_Å": 1.38, "neighbours_Å": [["Ga", 2.25], ["P", 2.27], ["Ga", 2.46], ["Ga", 2.46]]}, {"atom": "another Ga (number 86)", "moved_Å": 1.2, "nearest_site": "Ga", "from_that_site_Å": 1.2, "neighbours_Å": [["P", 2.25], ["P", 2.38], ["P", 2.38], ["Ga", 2.53]]}], "atoms_that_took_a_like_atom's_site": 0, "stored_energy_eV": 3.68, "stored_as_percent_of_the_kick": 26}, "what_the_weakest_kick_that_empties_a_site_leaves_in_r²SCAN": {"kick_eV": 18.8, "the_struck_atom_ends": "sharing a site of Ga with an atom of Ga, 4.8 Å from its start", "empty_sites": [{"element": "P", "from_the_struck_atom's_site_Å": 0.0}], "atoms_out_of_place": 2, "those_atoms": [{"atom": "the struck P (number 1)", "moved_Å": 4.84, "nearest_site": "Ga", "from_that_site_Å": 1.4, "from_the_nearest_empty_site_or_its_periodic_image_Å": 4.84, "shares_that_site_with_number": 94, "neighbours_Å": [["P", 2.17], ["P", 2.2], ["Ga", 2.23]]}, {"atom": "another Ga (number 94)", "moved_Å": 0.98, "nearest_site": "Ga", "from_that_site_Å": 0.98, "from_the_nearest_empty_site_or_its_periodic_image_Å": 4.15, "shares_that_site_with_number": 1, "neighbours_Å": [["P", 2.23], ["P", 2.26], ["P", 2.27]]}], "atoms_that_took_a_like_atom's_site": 0, "stored_energy_eV": 7.13, "stored_as_percent_of_the_kick": 38}, "energies_by_method": {"about": "Single points in VASP, without spin, on the r²SCAN structures from the kick of 14.3 eV, each less the perfect cell's energy in the same method. They show how far the methods agree on the energies behind the threshold, and aren't thresholds themselves.", "potential_energy_of_its_highest_frame": {"r²SCAN": {"eV": 12.18}, "PBEsol": {"eV": 10.82, "percent_over_r²SCAN": -11.2}, "RPBE": {"eV": 11.15, "percent_over_r²SCAN": -8.5}, "HSE06": {"eV": 12.51, "percent_over_r²SCAN": 2.7}, "with_other_settings": {"r²SCAN on four k-points": {"eV": 12.14, "percent_over_r²SCAN": -0.3}, "r²SCAN at 500 eV, with the PAW files Ga_d_GW, P_h": {"eV": 12.21, "percent_over_r²SCAN": 0.2}}, "the_methods_agree_on_its_sign": true}, "energy_stored_in_the_relaxed_damage": {"r²SCAN": {"eV": 3.68}, "PBEsol": {"eV": 3.21, "percent_over_r²SCAN": -12.8}, "RPBE": {"eV": 3.35, "percent_over_r²SCAN": -8.9}, "HSE06": {"eV": 3.7, "percent_over_r²SCAN": 0.4}, "with_other_settings": {"r²SCAN on four k-points": {"eV": 3.64, "percent_over_r²SCAN": -1.1}, "r²SCAN at 500 eV, with the PAW files Ga_d_GW, P_h": {"eV": 3.75, "percent_over_r²SCAN": 1.8}}, "the_methods_agree_on_its_sign": true}, "spin": "In r²SCAN, a start from parallel moments on the atoms around the damage finds no lower state with spin."}, "projectiles_from_r²SCAN's_threshold_for_any_damage": {"about": "The least energy with which each could hand a free atom of this element 13.7 eV, in one head-on collision. These aren't a real ion's thresholds: it loses energy on its way in and pushes on several atoms at once, but in a compound can hand on more by way of another element's atom.", "ions_eV": {"H": 112.0, "He": 33.8, "B": 17.9, "F": 14.5, "Ar": 13.9, "As": 16.6, "Xe": 22.2}, "electron_keV": 166.0}, "repeats": [{"method": "r²SCAN as above, in steps of 9.5% down to half the threshold, to see whether the search had passed over a window of damage", "kicks_that_left_no_damage_eV": [6.91, 7.57, 8.29, 9.09, 9.95, 10.9, 11.9, 13.1], "kicks_that_left_damage_eV": []}], "structures": {"about": "Lengths are in Å, positions are Cartesian, and atoms are counted from 0.", "primitive_cell": {"symbols": ["Ga", "P"], "cell": [[0.0, 2.7334, 2.7334], [2.7334, 0.0, 2.7334], [2.7334, 2.7334, 0.0]], "positions": [[5.4668, 5.4668, 5.4668], [1.3667, 1.3667, 1.3667]]}, "struck_atom_of_the_primitive_cell": 1, "supercell_in_primitive_vectors": [[-5, 2, 2], [-2, 5, -1], [2, 1, -5]], "struck_atom_of_the_supercell": {"number": 1, "starts_at": [15.034, -9.567, -1.367]}, "supercell_after_the_kick_of_14.3_eV": {"symbols": ["Ga", "P", "Ga", "P", "Ga", "P", "Ga", "P", "Ga", "P", "Ga", "P", "Ga", "P", "Ga", "P", "Ga", "P", "Ga", "P", "Ga", "P", "Ga", "P", "Ga", "P", "Ga", "P", "Ga", "P", "Ga", "P", "Ga", "P", "Ga", "P", "Ga", "P", "Ga", "P", "Ga", "P", "Ga", "P", "Ga", "P", "Ga", "P", "Ga", "P", "Ga", "P", "Ga", "P", "Ga", "P", "Ga", "P", "Ga", "P", "Ga", "P", "Ga", "P", "Ga", "P", "Ga", "P", "Ga", "P", "Ga", "P", "Ga", "P", "Ga", "P", "Ga", "P", "Ga", "P", "Ga", "P", "Ga", "P", "Ga", "P", "Ga", "P", "Ga", "P", "Ga", "P", "Ga", "P", "Ga", "P", "Ga", "P", "Ga", "P", "Ga", "P", "Ga", "P", "Ga", "P", "Ga", "P", "Ga", "P", "Ga", "P", "Ga", "P", "Ga", "P", "Ga", "P", "Ga", "P", "Ga", "P", "Ga", "P", "Ga", "P", "Ga", "P", "Ga", "P", "Ga", "P", "Ga", "P", "Ga", "P", "Ga", "P", "Ga", "P", "Ga", "P", "Ga", "P"], "cell": [[10.9336, -8.2002, -8.2002], [10.9336, -8.2002, 8.2002], [-10.9336, -8.2002, 8.2002]], "positions": [[19.15, -5.46, 2.78], [15.98, -8.62, -1.02], [19.19, -8.17, 5.51], [15.09, -12.18, 1.31], [19.17, -10.94, 8.17], [15.04, -15.0, 4.07], [21.89, -8.17, 8.21], [17.78, -12.33, 4.15], [19.14, -13.67, 10.92], [15.04, -17.75, 6.83], [13.69, -2.75, 0.02], [9.59, -6.84, -4.1], [13.61, -5.39, 2.87], [9.59, -9.57, -1.36], [16.4, -2.7, 2.78], [12.35, -6.86, -1.37], [13.63, -8.22, 5.49], [9.62, -12.27, 1.35], [16.4, -5.45, 5.5], [12.42, -9.52, 1.31], [13.65, -10.94, 8.19], [9.5, -15.08, 4.1], [16.39, -8.21, 8.19], [12.29, -12.3, 4.09], [19.17, -5.45, 8.2], [15.03, -9.57, 4.14], [13.65, -13.73, 10.87], [9.53, -17.75, 6.85], [16.42, -11.05, 10.82], [12.29, -15.04, 6.82], [19.07, -8.23, 10.91], [15.03, -12.31, 6.83], [13.69, -16.4, 13.69], [9.56, -20.5, 9.58], [10.92, -2.71, 2.73], [6.85, -6.87, -1.37], [8.19, -8.2, 5.43], [4.09, -12.31, 1.36], [10.89, -5.45, 5.47], [6.83, -9.59, 1.39], [13.65, -2.69, 5.48], [9.58, -6.85, 1.37], [8.16, -10.93, 8.17], [4.02, -15.11, 4.02], [10.88, -8.2, 8.15], [6.79, -12.37, 4.1], [13.65, -5.45, 8.17], [9.57, -9.58, 4.08], [16.4, -2.73, 8.21], [12.26, -6.83, 4.14], [10.87, -10.94, 10.87], [6.65, -15.22, 7.2], [13.56, -8.18, 10.82], [9.45, -12.4, 6.83], [16.37, -5.53, 10.91], [12.24, -9.61, 6.82], [11.03, -13.58, 13.67], [6.95, -17.77, 9.79], [13.84, -10.76, 13.4], [9.63, -15.01, 9.64], [5.45, -5.45, 5.45], [1.36, -9.57, 1.37], [8.15, -2.71, 5.45], [4.1, -6.87, 1.33], [10.9, -0.01, 5.47], [6.87, -4.16, 1.28], [5.47, -8.19, 8.2], [1.39, -12.32, 4.1], [8.17, -5.44, 8.2], [4.09, -9.58, 4.1], [10.91, -2.73, 8.21], [6.83, -6.82, 4.09], [8.2, -8.19, 10.93], [4.11, -12.34, 6.86], [10.94, -5.47, 10.93], [6.81, -9.57, 6.8], [13.67, -2.74, 10.93], [9.51, -6.81, 6.81], [8.21, -10.92, 13.68], [4.1, -14.91, 9.79], [10.96, -8.23, 13.65], [6.86, -12.24, 9.64], [13.69, -5.51, 13.65], [9.52, -9.56, 9.51], [11.03, -10.9, 16.36], [6.86, -15.01, 12.36], [4.68, -0.78, 4.99], [1.35, -4.11, 1.34], [8.03, 2.57, 5.48], [4.08, -1.38, 1.34], [2.77, -5.37, 8.17], [-1.3, -9.57, 4.18], [5.65, -2.55, 8.26], [1.39, -6.83, 4.12], [8.28, -0.03, 8.39], [4.1, -4.19, 3.98], [2.73, -8.17, 10.92], [-1.32, -12.33, 6.83], [5.48, -5.41, 10.9], [1.4, -9.56, 6.87], [8.28, -2.78, 11.07], [4.11, -6.81, 6.84], [10.97, -0.01, 10.99], [6.8, -4.05, 6.83], [5.47, -8.18, 13.65], [1.37, -12.29, 9.59], [8.22, -5.5, 13.69], [4.11, -9.56, 9.58], [11.0, -2.75, 13.7], [6.83, -6.82, 9.57], [8.21, -8.23, 16.42], [4.1, -12.25, 12.36], [10.97, -5.49, 16.41], [6.85, -9.54, 12.32], [8.2, -10.98, 19.14], [4.08, -15.04, 15.04], [5.45, 5.44, 5.47], [1.3, 1.39, 1.27], [2.92, 0.18, 8.26], [-1.36, -4.09, 4.12], [5.44, 2.81, 8.39], [1.28, -1.37, 3.98], [-0.03, -5.47, 10.94], [-4.07, -9.56, 6.84], [2.75, -2.71, 10.94], [-1.3, -6.78, 6.83], [5.49, 0.02, 11.04], [1.53, -3.94, 6.74], [2.73, -5.46, 13.65], [-1.37, -9.55, 9.56], [5.48, -2.74, 13.69], [1.39, -6.77, 9.55], [2.72, -8.21, 16.38], [-1.39, -12.27, 12.3], [5.47, -5.51, 16.36], [1.36, -9.54, 12.29], [5.46, -8.21, 19.13], [1.34, -12.27, 15.02], [0.05, -0.01, 10.91], [-4.09, -4.09, 6.85], [-0.07, -2.8, 13.66], [-4.1, -6.83, 9.53], [-0.01, -5.48, 16.39], [-4.18, -9.64, 12.23]]}}, "notes_on_the_results": {"doubts": ["The damage at 14.3 eV lies in a narrow window, since the next stronger kick that was tried, 17.2 eV, left none."]}, "run_times": ["r²SCAN relaxation of the crystal's own cell in VASP (2 atoms): 31 s on 16 vCPUs (AMD EPYC).", "r²SCAN relaxation in VASP (144 atoms): 185 s on 32 vCPUs (AMD EPYC).", "a leg of a r²SCAN trajectory in VASP, 17 runs (144 atoms): 554 to 3,675 s each on 32 vCPUs (AMD EPYC, Intel Xeon).", "r²SCAN relaxation after a trajectory, in VASP, 3 runs (144 atoms): 325 to 509 s each on 32 vCPUs (AMD EPYC, Intel Xeon).", "single points in VASP (r²SCAN, PBEsol, RPBE), 3 runs (144 atoms): 117 to 161 s each on 32 vCPUs (AMD EPYC, Intel Xeon).", "single point in VASP (r²SCAN), 7 runs (144 atoms): 130 to 552 s each on 32 vCPUs (AMD EPYC, Intel Xeon).", "single points in VASP (r²SCAN, HSE06), 3 runs (144 atoms): 1,023 to 1,992 s each on 32 vCPUs (AMD EPYC, Intel Xeon).", "r²SCAN single point in VASP, with Bader's charges by critic2 (144 atoms): 121 s on 32 vCPUs (AMD EPYC)."]}